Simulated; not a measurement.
{"formula": "Ni3Si", "space_group": "I4/mmm", "property": "orbital make-up of the electronic states", "method": {"name": "r²SCAN, with Löwdin's projections of the states", "program": "our DFT code", "known_error": "In our tests on 61 crystals, our DFT code and VASP agreed within 0.05 eV on a centre and 1 point on a share nine times in ten, but another choice of orbitals often changes a share by 10 to 60% of itself, and typically moves a centre by 0.1 eV, or by 0.3 for an early metal's d and 0.7 for a metal's p."}, "notes": ["Our DFT code projects the states on free atoms' orbitals, made orthogonal by Löwdin's method, and our own script averages over energy, so counts and shares are approximate.", "A shell's centre is the mean energy of the middle 80% of its filled states, over all its element's atoms, and its marks are the means around their 10% and 90% points. Its count includes its share of the bonds, so a formally empty shell has one too.", "Energies are from the Fermi level, and states are counted down to −12 eV, or −17 for Si 3p. A shell may have gaps between its marks, so its centre is a mean and needn't be a level. Weight in a distant band can pull a mark far out, and the centre too.", "Densities of states are of both spins, and are converged to about 5%, except beside narrow peaks and in dips. Those at the Fermi level are averaged over about 0.1 eV, so beside a steep edge they take in its tail.", "The rest of the states lies in shells that aren't named, such as most elements' outer s, or in no orbital, as between the atoms. Most metals' empty p shells aren't projected on, so their neighbours' counts and shares take in part of that weight."], "structure": {"cell": {"a": 3.545, "c": 6.647}, "sites": [["Ni", "2a", 0, 0, 0], ["Ni", "4d", 0, 0.5, 0.25], ["Si", "2b", 0, 0, 0.5]], "relaxed_in": "r²SCAN", "starting_structure": "a calculated one from the Alexandria database"}, "values": {"filled_shells": {"Ni 3d": {"electrons_per_atom": 8.9, "centre_eV": -2.17, "lower_mark_eV": -4.3, "upper_mark_eV": -0.5}, "Si 3p": {"electrons_per_atom": 3.1, "centre_eV": -5.07, "lower_mark_eV": -7.4, "upper_mark_eV": -2.0}}, "states_at_the_fermi_level_per_eV_per_atom": 0.5, "mean_states_per_eV_per_atom_in_ranges_from_the_fermi_level": {"−1.5 to 0 eV": 1.67, "−0.3 to 0 eV": 0.91, "0 to 0.3 eV": 0.46, "0 to 1.5 eV": 0.43}, "shares_at_the_fermi_level_percent": {"Ni 3d": 79, "Si 3p": 11, "the rest": 11}, "states_at_the_fermi_level_per_eV_per_atom_of_its_element": {"Ni 3d": 0.53, "Si 3p": 0.21}}, "ground_state": {"method": "r²SCAN", "program": "our DFT code", "energy_above_hull_meV_per_atom": 47, "magnetic_order": "none"}, "notes_on_the_results": {"notes": ["Within 1.5 eV of the Fermi level the density of states, per eV and atom and averaged over about 0.1 eV, is highest (2.72) at −1.25 eV. It stays above half of that from −2.83 to −0.88 eV, which reaches beyond those 1.5 eV. Within 1.5 eV of the Fermi level it is lowest (0.31) at the upper end of that range.", "The remaining notes are on the crystal's structure and ground state.", "The crystal lies 47 meV per atom above another structure of this formula, one from the Materials Project in space group Pm-3m."]}, "run_times": {"this_property": ["Our DFT code, r²SCAN single point with density of states (4 atoms, 11×11×11 k-mesh, 21×21×21 k-mesh for the density of states): 23 s on 4 vCPUs (AMD EPYC)."]}}